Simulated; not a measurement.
{"formula": "CaLa3GaSi3", "space_group": "Pmm2", "property": "relaxed structure and formation energy", "method": {"name": "r²SCAN", "program": "dft", "known_error": "On alloys and other crystals with few anions or none in our tests, it missed measured formation enthalpies by 0.05 eV per atom and volumes by 1.5% on average. Its competing phases and elements may have used any of our builds. Put on one zero, their energies agreed within 0.13 meV per atom in nine of ten, but about one magnetic run in fifty ended in another state."}, "notes": ["A learned potential took the relaxation's first steps, and DFT finished it. No distortion of lower symmetry was looked for, except any that an order of spins or orbitals brings, so the crystal may be unstable against one.", "The hull is built from a list of measured and predicted phases of these elements, in the same method. Most of those were relaxed by a learned potential and then loosely by DFT, which in a few left the potential's cell as it was.", "The states at the Fermi level are averaged over about 0.1 eV.", "A label such as La1 counts that element's sites, in the structure's order.", "Our list of phases has no other structure of this formula, so none was compared.", "r²SCAN can give a metal moments that are too large, or that the real one lacks, and can choose the wrong order."], "caution": "Some of these results are doubtful; see the notes after them.", "structure": {"cell": {"a": 4.041, "b": 4.559, "c": 11.288}, "sites": [["Ca", "1a", 0, 0, 0], ["La", "1b", 0, 0.5, 0.4957], ["La", "1c", 0.5, 0, 0.277], ["La", "1d", 0.5, 0.5, 0.7788], ["Ga", "1d", 0.5, 0.5, 0.0649], ["Si", "1a", 0, 0, 0.7033], ["Si", "1b", 0, 0.5, 0.2035], ["Si", "1c", 0.5, 0, 0.572]], "relaxed_in": "r²SCAN", "before_relaxation": {"source": "a calculated one, made by putting other elements into a structure from the Materials Project or the Crystallography Open Database and relaxing it with the learned potential PET-OMat", "space_group": "Pmm2", "cell": {"a": 4.044, "b": 4.546, "c": 11.282}, "sites": [["Ca", "1a", 0, 0, 0], ["La", "1b", 0, 0.5, 0.4986], ["La", "1c", 0.5, 0, 0.2773], ["La", "1d", 0.5, 0.5, 0.7784], ["Ga", "1d", 0.5, 0.5, 0.0667], ["Si", "1a", 0, 0, 0.7036], ["Si", "1b", 0, 0.5, 0.2078], ["Si", "1c", 0.5, 0, 0.5714]]}}, "values": {"formation_energy_eV_per_atom": -0.748, "energy_above_hull_meV_per_atom": 32, "cohesive_energy_eV_per_atom": 4.59, "band_gap_eV": 0.0, "states_at_fermi_level_per_eV_per_atom": 0.47, "unenhanced_sommerfeld_coefficient_mJ_per_K2_per_mol_of_atoms": 1.11, "density_g_per_cm3": 4.88, "volume_Å3_per_atom": 26.0, "magnetic_order": "antiferromagnetic", "kind_of_order_is_decided_in_this_method": false, "net_moment_μB_per_formula_unit": 0.0, "dimensions_of_bonding": 3, "is_polar": true, "nearest_neighbours_Å": {"Si–Si": 2.51, "Ga–Si": 2.56, "Ca–Ga": 3.13, "La–Si": 3.16}, "neighbours": {"Ca": "4 Ga at 3.13 Å, 3 Si (2 at 3.24 and 1 at 3.35 Å) and 6 La (2 at 3.72 and 4 at 3.94 Å)", "La1": "7 Si (4 at 3.17, 2 at 3.27 and 1 at 3.30 Å) and 6 La (2 at 3.78 and 4 at 3.92 Å)", "La2": "5 Si (4 at 3.16 and 1 at 3.33 Å), 2 Ga at 3.31 Å, 2 Ca at 3.72 Å and 4 La at 3.92 Å", "La3": "6 Si (4 at 3.16 and 2 at 3.26 Å), 1 Ga at 3.23 Å, 2 La at 3.78 Å and 4 Ca at 3.94 Å", "Ga": "2 Si at 2.56 Å (104° apart), 4 Ca at 3.13 Å and 3 La (1 at 3.23 and 2 at 3.31 Å)", "Si1": "2 Si at 2.51 Å (107° apart), 6 La (4 at 3.16 and 2 at 3.27 Å) and 1 Ca at 3.35 Å", "Si2": "2 Ga at 2.56 Å (104° apart), 5 La (4 at 3.16 and 1 at 3.30 Å) and 2 Ca at 3.24 Å", "Si3": "2 Si at 2.51 Å (107° apart) and 7 La (4 at 3.17, 2 at 3.26 and 1 at 3.33 Å)"}, "lowest_mixture_of_other_formulas": [{"formula": "CaLa2Si2", "space_group": "P4/mbm", "share_of_atoms": 0.312, "formation_energy_eV_per_atom": -0.751, "structure_is_by_analogy": true}, {"formula": "LaSi", "space_group": "Cmcm", "share_of_atoms": 0.25, "formation_energy_eV_per_atom": -0.809, "structure_is_from": "the Materials Project"}, {"formula": "La2Ga3Si", "space_group": "Pmm2", "share_of_atoms": 0.25, "formation_energy_eV_per_atom": -0.829, "structure_is_from": "Alexandria"}, {"formula": "Ca3La2Si4", "space_group": "Pnma", "share_of_atoms": 0.188, "formation_energy_eV_per_atom": -0.726, "structure_is_by_analogy": true}], "energy_above_that_mixture_meV_per_atom": 32}, "notes_on_the_results": {"notes": ["The formation energy is relative to fcc Ca, double hcp La, α-Ga and diamond Si.", "The magnetic order is undecided, since the lowest states are too close to rank with confidence."]}, "run_times": {"relaxation_and_ground_state": ["The learned potential PET-MAD, first guess at the structure, which DFT may not use (8 atoms): 12 s on 4 vCPUs (AMD EPYC).", "r²SCAN single point, 7 runs (8 atoms): from 14 s (180 k-points, light settings) to 44 s (180 k-points, spin-polarised, light settings) on 4 vCPUs (AMD EPYC), summing to 3.5 min.", "r²SCAN single point, 9 runs (spin-polarised): from 10 s (16 atoms, 84 k-points, light settings) to 64 s (16 atoms, 252 k-points) on 16 vCPUs (AMD EPYC), summing to 4.0 min.", "r²SCAN relaxation (8 atoms, 192 k-points, spin-polarised, 6 steps): 26 s on 16 vCPUs (AMD EPYC).", "r²SCAN single point with band energies (16 atoms, 252 k-points, bands at 114 k-points, spin-polarised): 96 s on 16 vCPUs (AMD EPYC).", "Together these used 1.9 vCPU-hours."]}}